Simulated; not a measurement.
{"step": "CH2CH* → CH2C* + H*", "face": "IrAl(110)", "about": "Part of a network of reactions for the thermal atomic layer deposition of IrAl on itself. The slab was cut from the crystal at rev-vdW-DF2's lattice (a = 3.006 Å), and is 6.5 Å thick, with its lowest 50% of atoms held and Al and Ir outermost. In rev-vdW-DF2 it had the lowest surface energy, by only 1 to 3%, of 8 endings of 5 low-index faces that aren't polar, each in its smallest cell, at chemical potentials midway between those of the film's equilibria with its two neighbouring solids. In rev-vdW-DF2's tests of this slab with Cl, CO and an adatom, a finer k-mesh than the energies' moved an energy of adsorption by up to 0.04 eV (2.2%), a wider cell (where the site was the same) by 0.02 eV (1.0%), and more held layers by 0.08 eV (4.1%), where the percentages are of those energies' mean size.", "method": "Plane-wave PAW DFT in our DFT code. rev-vdW-DF2 made the structures and vibrations, from starts that learned potentials proposed, and r²SCAN+rVV10, optB88-vdW and RPBE are single points on those structures. optB88-vdW is close kin to rev-vdW-DF2, so their agreement shows little, and RPBE has no dispersion, so it binds large fragments too weakly. A star marks what is adsorbed. Each fragment is alone in its cell on a clean face, where a film that grows is crowded and rough. Energies are electronic, with no zero-point energy unless they say so. The slab is Al32Ir32, with its lowest 32 atoms held, in a cell of 1.02 nm² by 22.5 Å, with a dipole correction. Its k-mesh is 2×2 shifted for structures and 3×3 for energies, which are extrapolated from a Gaussian smearing of 0.2 eV. Each energy had a search for lower electronic states. rev-vdW-DF2's also tested for a magnet, and the other methods have spin only where it found one. Wavenumbers are with the slab held still, so by the reduced mass the stretch of a bond to one of its atoms is too low, by up to about half where that atom is much the lighter. Reactants and products are each at their lowest found, and apart, from runs that aren't among those timed here. Atoms count as bonded within 1.22 times the sum of their covalent radii plus 0.1 Å, and hollows of different stacking aren't told apart.", "search": "The learned potential PET-MAD began 18 scans and 40 guesses with the bonds half made, and refined the lowest, which it also tried at 24 other places. Another learned potential climbed from 32 copies of the lowest tops. DFT tried 3 of the lowest paths, and a lower one may exist. Moves between sites and conformers are taken to be faster than the step. One calculator jumped between all these structures, which is the likely cause of any warning on its trajectory's energy.", "known_errors": ["Against 15 barriers of small molecules on Ru, Rh, Ir and NiAl, derived from measurements (three are those of functionals that match molecular beams, one of them RPBE), the mean absolute error was 0.41 eV (46% of the mean size) in rev-vdW-DF2, 0.50 (55%) in r²SCAN+rVV10, 0.35 (39%) in optB88-vdW and 0.16 (18%) in RPBE. On average rev-vdW-DF2 put the 7 from the gas 0.56 eV (77%) too low, the 5 splittings on the surface 0.29 eV (31%) too low and the 3 recombinations 0.28 eV (22%) too high. In rev-vdW-DF2, 29 differences between them of over 0.2 eV (0.87 on average) were 58% off, and 86% had the right sign. So rev-vdW-DF2 missed our pass mark (0.2 eV and 25%, with differences under 50% off and 85% right in sign). RPBE met it. Trends between faces are barely tested. No measured case had a halogen, a precursor or a large ligand, or was on Mo or a silicide.", "A random 162 steps were searched again on PET-MAD alone, about three times as hard and from another seed. In rev-vdW-DF2 its top was over 0.1 eV lower (about 14% of a typical barrier) in 24, and that much higher in 11. Only 10 of the lower ones were converged saddles that lead to the products, and those were at most 0.5 eV lower.", "As a test of the program alone, VASP made r²SCAN+rVV10 single points on the same structures for 1099 steps of smaller fragments without spin. Its barriers differed from our DFT code's by a mean 0.004 eV (0.6% of their mean size), and by at most 0.03."], "outcome": "The top is a saddle that was converged on DFT's forces, with a negative curvature along its mode. DFT relaxations from its two sides gave the structures before and after it. Those could stop at 0.05 eV/Å, so either may be a shelf and no true minimum.", "top_above_the_reactants_eV": {"rev-vdW-DF2": 0.53, "r²SCAN+rVV10": 0.55, "optB88-vdW": 0.52, "RPBE": 0.67, "range": "0.15 eV, 26% of their mean size (0.03 eV without RPBE)"}, "reaction_energy_eV": {"rev-vdW-DF2": 0.0, "r²SCAN+rVV10": 0.02, "optB88-vdW": -0.02, "RPBE": 0.02, "range": "0.04 eV, of values near zero (0.04 eV without RPBE)", "signs": "too near zero to tell"}, "rates": {"about": "By transition-state theory, at kT/h over the highest in free energy of the top and the two sides, with no tunnelling, diffusion or count of equivalent paths. Where two fragments meet, a constant is per site, and is to be multiplied by both coverages. The adsorbate's atoms vibrate harmonically on a rigid slab, with imaginary modes and those under 50 cm⁻¹ raised to that, which understates the entropy of what is loosely bound.", "°C": [200, 300, 400], "forward": {"rev-vdW-DF2_zero_point_change_to_the_top_eV": -0.12, "rev-vdW-DF2_prefactor_over_the_top_at_300_°C_per_s": "7.4e+12", "log10_rate_constant_per_s": {"rev-vdW-DF2": [8.5, 9.3, 9.9], "r²SCAN+rVV10": [8.2, 9.1, 9.7], "optB88-vdW": [8.6, 9.4, 10.0], "RPBE": [7.0, 8.1, 8.8], "range": [1.6, 1.3, 1.2], "range_without_RPBE": [0.4, 0.3, 0.3]}}, "backward": {"rev-vdW-DF2_zero_point_change_to_the_top_eV": 0.01, "rev-vdW-DF2_prefactor_over_the_top_at_300_°C_per_s": "1.6e+12", "log10_rate_constant_per_s": {"rev-vdW-DF2": [6.5, 7.5, 8.2], "r²SCAN+rVV10": [6.4, 7.4, 8.1], "optB88-vdW": [6.4, 7.4, 8.1], "RPBE": [5.2, 6.4, 7.2], "range": [1.3, 1.1, 1.0], "range_without_RPBE": [0.1, 0.1, 0.1]}}}, "in_rev-vdW-DF2": {"apart": {"CH2CH*": "C to 1 Al and 2 Ir; C to 1 Ir", "CH2C*": "C to 1 Al and 2 Ir; C to 1 Al", "H*": "H to 1 Ir"}, "along_the_path": {"before": {"eV_against_the_top_on_the_structures_mesh": -0.08, "parting_C1–H2_Å": 1.21, "bonded": "C to 1 Al and 2 Ir; H to 1 Ir; C to 1 Ir"}, "top": {"eV_against_the_top_on_the_structures_mesh": 0.0, "parting_C1–H2_Å": 1.51, "bonded": "C to 1 Al and 2 Ir; H to 1 Ir; C to 1 Ir"}, "after": {"eV_against_the_top_on_the_structures_mesh": -0.37, "parting_C1–H2_Å": 2.46, "bonded": "C to 1 Al and 2 Ir; H to 1 Ir; C to 1 Ir"}}, "at_the_top": {"bonds_to_the_slab_Å": {"C1–Al(s)": [1.94], "C1–Ir(s)": [2.16, 2.18], "H2–Ir(s)": [1.67], "C3–Ir(s)": [2.25]}, "own_bonds_Å": {"C1–C3": 1.42, "C3–H4": 1.09, "C3–H5": 1.09}, "bader_charge_e": -0.85, "bader_charges_e": {"C1": -0.83, "H2": -0.01, "C3": -0.08, "H4": 0.03, "H5": 0.04}, "work_function_eV": {"clean": 5.22, "with_it": 4.86}, "d_band_centre_of_the_bonded_atoms_when_clean_eV": -1.69, "largest_move_of_a_slab_atom_Å": 0.27, "wavenumbers_cm-1": "646i 201 263 377 435 523 574 755 927 1017 1255 1444 1901 3000 3075", "structure_Å": "C1 0.00 0.00 1.17; H2 1.27 0.75 1.51; C3 -0.02 -1.12 2.03; H4 0.89 -1.45 2.55; H5 -0.95 -1.38 2.54; Al(s) -1.31 0.91 0.07; Ir(s) -0.05 -1.75 -0.14; Ir(s) 1.63 0.62 -0.11"}}, "run_times": ["a search for a fragment's poses with the learned potential PET-MAD (69 atoms): 208 s on 16 vCPUs (Intel Xeon).", "a search for a step's saddles with the learned potential PET-MAD (69 atoms): 460 s on 16 vCPUs (Intel Xeon).", "rev-vdW-DF2 search for a saddle and its ends in our DFT code, with the learned potential PET-MAD choosing the steps, 2 runs (69 atoms): 263 to 378 s each on 16 vCPUs (AMD EPYC, Intel Xeon).", "rev-vdW-DF2 relaxation of a slab in our DFT code (64 atoms): 18 s on 16 vCPUs (AMD EPYC).", "rev-vdW-DF2 single point on a slab in our DFT code, with a search for lower electronic states, 3 runs (64 to 69 atoms): 18 to 434 s each on 16 vCPUs (AMD EPYC, Intel Xeon).", "r²SCAN+rVV10 single point on a slab in our DFT code, with a search for lower electronic states, 2 runs (64 to 69 atoms): 67 to 360 s each on 16 vCPUs (AMD EPYC, Intel Xeon).", "optB88-vdW single point on a slab in our DFT code, with a search for lower electronic states, 2 runs (64 to 69 atoms): 24 to 81 s each on 16 vCPUs (AMD EPYC, Intel Xeon).", "RPBE single point on a slab in our DFT code, with a search for lower electronic states, 2 runs (64 to 69 atoms): 18 to 49 s each on 16 vCPUs (AMD EPYC, Intel Xeon).", "searches for saddles and their ends with a learned potential, and not DFT (69 atoms): 5 s on one shared H100.", "rev-vdW-DF2 force constants of an adsorbate by finite differences in our DFT code (69 atoms): 661 s on 16 vCPUs (Intel Xeon)."]}